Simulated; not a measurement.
{"film": "amorphous Nb₂O₅", "guest": "Al", "charge": "+3", "method": "Plane-wave PAW DFT in our DFT code, at Γ, in fixed periodic cells with one added atom of the guest. Many starts were proposed by a learned potential, and r²SCAN found every structure here, with a cutoff of 330 eV, coarse grids and a held total spin. Energies are single points at those structures, with a free spin and the program's search for lower electronic states, in r²SCAN, r²SCAN+rVV10 and PBEsol at 570 eV, and in HSE06 and DD-PBE0 at 510 eV. (The cutoffs are smooth, and the program's warnings quote their upper ends, 10% higher.) Another method may prefer another site, spin or path than r²SCAN's. DD-PBE0 is PBE0 with 1/ε∞ of exact exchange, here 0.21. A full shell with a wide gap was tested for a magnetic state only in r²SCAN. There is no spin–orbit coupling, and no thermal or zero-point term. A cell's highest filled and lowest empty Kohn–Sham levels are given where they lie at the guest, shifted for its images, which can put them outside the gap.", "cells": "The film is modelled by 6 periodic cells, with no surface, which were chosen from 8 for a low energy and a wide gap. First the learned potential PET-MAD-S 1.6 quenched them from the melt at a median rate of about 60 K/ps, with springs to keep hot anions from pairing. r²SCAN, in an earlier build of our DFT code, then aged each by keeping whichever of over 100 local disturbances lowered it, and r²SCAN+rVV10 relaxed it to zero stress. This record uses 2 of them.", "check_against_measurements": "This film and charge haven't been checked. In the method's main check, which it missed, singly charged ions' barriers in SiO₂ and As₂Se₃ were about a quarter too low. Six looser comparisons were from 56% too low to 31% too high, and four disputed or doubtful measurements were missed by factors of 2 to 9.", "known_errors": "Cells' barriers scatter by a median 21% of their mean. A missed chain leaves a barrier too high, and a missed site too low. Searched twice as hard from another seed, 11 barriers under 2.8 eV moved by a mean of 7% (37% at worst). Higher ones are usually too high: 11 moved by a mean of 12% (39% at worst), mostly downwards. The RPA, at r²SCAN's structures, differed from 113 full shells' barriers by a mean of 4%, and VASP's r²SCAN from 14 barriers by 1%. In cells four times as large, 9 barriers at charge +1 moved by a mean of 1.4%, and 3 other saddles weren't found again. Real films have rarer and deeper traps, and other defects, than a few small cells do.", "film_alone": {"atoms_in_a_cell": {"Nb": 30, "O": 75}, "density_g_per_cm3": 4.68, "r²SCAN_permittivity_at_Γ_as_a_median_of_three_cells": {"static": 28.26, "optical": 4.8}, "gap_at_Γ_eV": {"r²SCAN": 3.12, "r²SCAN+rVV10": 3.12, "PBEsol": 2.72, "HSE06": 4.12, "DD-PBE0": 4.53}}, "definitions": "A cell's barrier is the highest top on the lowest chain of hops found that takes the guest from its lowest site to a site at least 10 Å away, and counts from the lowest site. The search, in r²SCAN, pulled the guest from the low sites in many directions, ran elastic bands between some of them, converged the saddles that mattered, and relaxed to both sides of each. The other methods were run only at the first site and r²SCAN's one or two highest tops, so they can miss their own highest. It's that atom's own barrier, with no field and no other defect. The charge is the whole cell's, and the barrier has no correction for its images. The film's strain energy is that of its atoms as they stand, with the guest taken away, over the untouched film. Its lasting change compares the last site with the first, each emptied and relaxed. Two of the film's atoms count as bonded up to 0.33 Å over their covalent radii's sum, unless both are Si, Ge, B or P and they share two or more N, O or C neighbours. A bond is listed as broken or made only if their distance also changes by over 0.5 Å, and a metal's contacts with metals, Si or Ge aren't listed.", "this_charge's_mean_energy_over_the_stablest_at_mid-gap_eV": {"r²SCAN": 0.0, "HSE06": 0.0}, "mean_barrier_eV": {"r²SCAN": 2.0, "r²SCAN+rVV10": 1.97, "PBEsol": 1.96, "HSE06": 2.19, "DD-PBE0": 2.13}, "methods_spread_percent_of_r²SCAN's": 12, "methods_agree_on_the_cells'_order": true, "rates": {"about": "log₁₀ of the rate a second of such a move, from each method's mean barrier, with an assumed prefactor of 10¹³ a second, no field, and the film and the charge unchanged. An error of 0.2 eV is 1.5 powers of ten at 400 °C.", "100 °C": {"r²SCAN": -14.0, "r²SCAN+rVV10": -13.6, "PBEsol": -13.5, "HSE06": -16.6, "DD-PBE0": -15.8, "r²SCAN's_slowest_and_fastest_cells": [-14.1, -13.9]}, "400 °C": {"r²SCAN": -2.0, "r²SCAN+rVV10": -1.7, "PBEsol": -1.7, "HSE06": -3.4, "DD-PBE0": -2.9, "r²SCAN's_slowest_and_fastest_cells": [-2.0, -1.9]}}, "by_cell": {"cell 1": {"search": "9 paths that a learned potential proposed, 286 pulls and 13 bands met 189 sites and 57 converged saddles, in 12,941 force calls, of which the last 3,899 gained little or nothing.", "barrier_eV": {"r²SCAN": 2.0, "r²SCAN+rVV10": 1.95, "PBEsol": 1.99, "HSE06": 2.33, "DD-PBE0": 2.25, "RPA on r²SCAN's orbitals, at Γ only, with a screening cutoff of 400 eV": 2.05}, "r²SCAN": {"lowest_site": {"film's_bonds_changed": {"broken": {"Nb–O": 2}, "made": {"Nb–O": 1}}, "neighbours_Å": "O 1.76, O 1.83, O 1.85, O 1.88, O 1.88, O 2.44", "guest's_Bader_charge_e": 2.6, "cell's_moment_μB": 0, "film's_strain_energy_eV": 4.16, "atoms_within_3.6_Å_of_the_guest_xyz": "O -1.48 0.92 -0.19; O 0.99 0.44 -1.48; O -0.72 -1.67 -0.35; O 0.67 1.50 0.91; O 1.41 -1.00 0.73; O -0.94 -0.77 2.12; Nb 0.06 -2.32 1.52; Nb -1.03 2.71 0.67; Nb 2.34 0.91 1.78; Nb 2.86 -0.78 -1.07; Nb 0.31 1.59 -2.78; O -0.35 3.05 -1.32; O -1.34 1.73 2.59; O -3.23 -0.89 -0.54; O 3.36 0.56 0.24; O 1.76 -1.92 -2.21; Nb -2.33 -2.37 -1.18"}, "highest_top": {"distance_from_the_lowest_site_Å": 3.4, "film's_bonds_changed_since_then": {"broken": {"Nb–O": 4}, "made": {"Nb–O": 5}}, "neighbours_Å": "O 1.82, O 1.85, O 1.85, O 1.88, O 2.32, O 2.32", "guest's_Bader_charge_e": 2.6, "cell's_moment_μB": 0, "film's_strain_energy_eV": 5.32, "atoms_within_3.6_Å_of_the_guest_xyz": "O 0.19 -0.23 -1.80; O -0.43 0.40 1.75; O 1.61 -0.54 0.71; O -1.28 1.31 -0.41; O 1.37 1.72 -0.73; O -2.02 -1.12 0.21; Nb -0.23 1.86 -2.14; Nb -2.63 0.66 0.91; Nb 1.11 0.69 2.76; O 0.44 -2.94 -1.20; Nb 3.11 -1.25 -0.08; Nb 0.94 -1.80 -2.73; O 2.58 -1.20 -1.88; O 2.16 1.94 1.84; O 0.47 -3.13 1.45"}, "hops": [{"top_eV": 1.9, "neighbours_at_the_top_Å": "O 1.77, O 1.79, O 1.79, O 1.81, O 2.38", "next_site_eV": 1.55, "neighbours_there_Å": "O 1.81, O 1.84, O 1.84, O 1.86, O 1.88", "guest_moves_Å": 3.1, "film's_largest_move_Å": 1.2, "lesser_sites_passed": 3}, {"top_eV": 2.0, "neighbours_at_the_top_Å": "O 1.82, O 1.85, O 1.85, O 1.88, O 2.32, O 2.32", "next_site_eV": 0.22, "neighbours_there_Å": "O 1.76, O 1.88, O 1.89, O 1.90, O 1.92", "guest_moves_Å": 1.9, "film's_largest_move_Å": 1.7, "lesser_sites_passed": 4}, {"top_eV": 1.99, "neighbours_at_the_top_Å": "O 1.67, O 1.69, O 1.80, O 2.27", "next_site_eV": 0.84, "neighbours_there_Å": "O 1.74, O 1.75, O 1.76, O 1.81", "guest_moves_Å": 2.2, "film's_largest_move_Å": 0.7}, {"top_eV": 1.9, "neighbours_at_the_top_Å": "O 1.73, O 1.78, O 1.82, O 1.84", "next_site_eV": 0.75, "neighbours_there_Å": "O 1.81, O 1.82, O 1.86, O 1.88, O 1.93", "guest_moves_Å": 2.3, "film's_largest_move_Å": 1.5, "lesser_sites_passed": 1}, {"top_eV": 1.66, "neighbours_at_the_top_Å": "O 1.73, O 1.78, O 1.79, O 2.46", "next_site_eV": 1.08, "neighbours_there_Å": "O 1.80, O 1.83, O 1.84, O 1.88", "guest_moves_Å": 2.0, "film's_largest_move_Å": 1.0, "lesser_sites_passed": 2}, {"top_eV": 1.83, "top_is": "the highest point of a pull or a band, as no saddle converged", "neighbours_at_the_top_Å": "O 1.80, O 1.81, O 1.88, O 2.05, O 2.24", "next_site_eV": 0.54, "neighbours_there_Å": "O 1.77, O 1.80, O 1.81, O 1.81", "guest_moves_Å": 1.8, "film's_largest_move_Å": 1.5, "lesser_sites_passed": 1}], "film's_bonds_changed_at_the_end": {"broken": {"Nb–O": 6}, "made": {"Nb–O": 2}}, "lasting_change_in_the_film_eV": 0.0}}, "cell 2": {"search": "18 paths that a learned potential proposed, 541 pulls and 16 bands met 286 sites and 87 converged saddles, in 22,421 force calls, of which the last 4,006 gained little or nothing. It had gone on from a lower site that was found after it first ended.", "barrier_eV": {"r²SCAN": 1.99, "r²SCAN+rVV10": 1.98, "PBEsol": 1.92, "HSE06": 2.04, "DD-PBE0": 2.02}, "r²SCAN": {"lowest_site": {"film's_bonds_changed": {"broken": {"Nb–O": 3}, "made": {"Nb–O": 5}}, "neighbours_Å": "O 1.78, O 1.80, O 1.80, O 1.90, O 1.92", "guest's_Bader_charge_e": 2.59, "cell's_moment_μB": 0, "film's_strain_energy_eV": 4.11, "atoms_within_3.6_Å_of_the_guest_xyz": "O 0.52 1.24 1.16; O -0.06 0.05 -1.80; O -0.12 -1.66 0.71; O -1.89 -0.18 -0.07; O 1.87 -0.39 -0.17; Nb -2.04 -0.06 -1.98; O -1.31 -0.37 2.63; Nb 2.62 0.50 1.34; Nb 1.81 -0.97 -2.17; Nb -1.96 -1.90 1.35; O 0.92 -2.57 -1.52; Nb -0.30 1.31 2.99; O -1.74 2.29 1.78; Nb 0.59 -3.50 0.09; O 1.56 0.34 3.17; O 2.47 0.85 -2.43"}, "highest_top": {"distance_from_the_lowest_site_Å": 4.7, "film's_bonds_changed_since_then": {"made": {"Nb–O": 1}}, "neighbours_Å": "O 1.80, O 1.81, O 1.82, O 1.84, O 2.24, O 2.33", "guest's_Bader_charge_e": 2.58, "cell's_moment_μB": 0, "film's_strain_energy_eV": 5.02, "atoms_within_3.6_Å_of_the_guest_xyz": "O -1.20 1.33 -0.19; O 1.38 -1.16 -0.02; O 0.45 0.45 1.71; O -0.55 -0.66 -1.63; O 1.84 1.26 -0.15; O -1.86 -0.62 1.26; Nb -1.30 1.27 2.02; Nb -1.71 0.97 -2.06; Nb 2.56 -0.17 1.32; Nb 1.18 -1.83 -1.90; O 0.32 1.86 -2.43; O 1.98 -0.15 -2.42; Nb 2.29 1.64 -1.88; O 0.34 -3.33 -0.75"}, "hops": [{"top_eV": 1.14, "neighbours_at_the_top_Å": "O 1.77, O 1.79, O 1.85, O 1.97, O 2.47", "next_site_eV": 0.56, "neighbours_there_Å": "O 1.79, O 1.87, O 1.89, O 1.95, O 1.96", "guest_moves_Å": 2.1, "film's_largest_move_Å": 0.6}, {"top_eV": 1.43, "neighbours_at_the_top_Å": "O 1.68, O 1.72, O 1.75", "next_site_eV": 0.53, "neighbours_there_Å": "O 1.78, O 1.82, O 1.89, O 1.96, O 2.00", "guest_moves_Å": 2.1, "film's_largest_move_Å": 1.3, "lesser_sites_passed": 1}, {"top_eV": 1.19, "neighbours_at_the_top_Å": "O 1.77, O 1.78, O 1.82, O 1.87", "next_site_eV": 0.34, "neighbours_there_Å": "O 1.79, O 1.82, O 1.84, O 1.85, O 1.99", "guest_moves_Å": 1.5, "film's_largest_move_Å": 1.0, "lesser_sites_passed": 1}, {"top_eV": 1.99, "neighbours_at_the_top_Å": "O 1.80, O 1.81, O 1.82, O 1.84, O 2.24, O 2.33", "next_site_eV": 0.99, "neighbours_there_Å": "O 1.77, O 1.78, O 1.78, O 1.79", "guest_moves_Å": 5.3, "film's_largest_move_Å": 0.7, "lesser_sites_passed": 8}, {"top_eV": 1.79, "top_is": "the highest point of a pull or a band, as no saddle converged", "neighbours_at_the_top_Å": "O 1.72, O 1.77, O 1.82, O 2.02", "next_site_eV": 1.26, "neighbours_there_Å": "O 1.78, O 1.90, O 1.90, O 1.91, O 1.91", "guest_moves_Å": 2.9, "film's_largest_move_Å": 0.9, "lesser_sites_passed": 4}, {"top_eV": 1.96, "neighbours_at_the_top_Å": "O 1.81, O 1.82, O 1.84, O 1.89", "next_site_eV": 1.78, "neighbours_there_Å": "O 1.77, O 1.80, O 1.81, O 1.82", "guest_moves_Å": 1.0, "film's_largest_move_Å": 0.9, "lesser_sites_passed": 1}], "film's_bonds_changed_at_the_end": {"broken": {"Nb–O": 1}, "made": {"Nb–O": 1}}, "lasting_change_in_the_film_eV": -0.35}}}, "run_times": ["further relaxations at one charge, in r²SCAN at the searches' cutoff, in our DFT code, 2 runs (106 atoms): 1,611 to 2,236 s each on 8 vCPUs (AMD EPYC).", "a stretch of the search for hops, in r²SCAN at the searches' cutoff, in our DFT code, 8 runs (106 atoms): 663 to 8,099 s each on 8 vCPUs (AMD EPYC).", "searches for saddles and their ends with a learned potential, and not DFT, 6 runs (106 atoms): 256 to 643 s each on one shared H100.", "saddles from proposed paths, in r²SCAN at the searches' cutoff, in our DFT code, 2 runs (106 atoms): 4,998 to 5,978 s each on 8 vCPUs (AMD EPYC).", "bands that could complete a lower chain, in r²SCAN at the searches' cutoff, in our DFT code (106 atoms): 33 s on one H100.", "a stretch of the search for hops, in r²SCAN at the searches' cutoff, in our DFT code, 3 runs (106 atoms): 338 to 631 s each on one H100.", "single points in r²SCAN, with the search for lower states, in our DFT code, 9 runs (105 to 106 atoms): 126 to 968 s each on 8 vCPUs (AMD EPYC 9755, Intel Xeon Platinum 8488C).", "single points in r²SCAN, then r²SCAN+rVV10, then PBEsol, with the search for lower states, in our DFT code, 6 runs (106 atoms): 140 to 199 s each on 8 vCPUs (AMD EPYC, AMD EPYC 9755).", "single points in HSE06, then DD-PBE0, with the search for lower states, in our DFT code (106 atoms): 24 s on one H200.", "single points in HSE06, then DD-PBE0, with the search for lower states, in our DFT code, 5 runs (106 atoms): 15 to 26 s each on one H100.", "relaxations of the film with the guest taken out, in r²SCAN at the searches' cutoff, in our DFT code, 3 runs (105 atoms): 223 to 396 s each on 4 vCPUs (AMD EPYC, AMD EPYC 9755).", "single point with r²SCAN, then the RPA, in our DFT code (106 atoms): 35 s on one H200.", "single point with r²SCAN, then the RPA, in our DFT code, 2 runs (106 atoms): 40 to 41 s each on one H100.", "saddles from proposed paths, in r²SCAN at the searches' cutoff, in our DFT code (106 atoms): 69 s on one H100."]}